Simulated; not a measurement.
{"series": "The ions of MCp(SMe2), in the gas", "what_changes": "the central atom, M", "about": "These values are gathered from the members' own records, and the series may have further members that aren't given here. A pair of members is compared in the methods that have both. The methods disagree on it if two put it in opposite orders, each by more than any stated margin, and it's otherwise too close to tell if one is within that margin. Signs are counted likewise. A percentage is null where the mean size is within the margin. Agreement between methods doesn't show that they're right.", "quantities": [{"quantity": "the vertical ionisation energy, in eV", "methods_and_checks": ["Single points in PySCF, in a triple-zeta basis with diffuse functions (quadruple zeta for CCSD(T)), on ωB97X-D3(BJ) structures, with a shared spin–orbit shift and, unless the value is vertical, zero-point energy. A member may never have been made. The check that follows covers only the members that are marked as within it. On 24 measured vertical ionisation energies of transition metals' compounds (d⁰ and d¹⁰ halides and oxides, metallocenes and two carbonyls), ωB97M-V is off by a mean of 0.22 eV (2.3%), which passes the limit of 5% that was set beforehand, as do its trends."], "members": [{"member": "CoCp(SMe2)", "ωB97M-V": 5.93, "PBE0-D3(BJ)": 5.84, "r²SCAN-D4": 6.04, "B2GP-PLYP-D3(BJ)": 6.33}, {"member": "RhCp(SMe2)", "note": "The methods disagree on the spin of RhCp(SMe2): the singlet is lower in B2GP-PLYP-D3(BJ), by up to 0.13 eV. The relaxed RhCp(SMe2) is taken as the triplet in every method.", "ωB97M-V": 6.03, "PBE0-D3(BJ)": 6.01, "r²SCAN-D4": 6.01, "B2GP-PLYP-D3(BJ)": 5.95}, {"member": "IrCp(SMe2)", "note": "The triplet of IrCp(SMe2) lies too close to its singlet to be sure of its spin.", "ωB97M-V": 6.2, "PBE0-D3(BJ)": 6.13, "r²SCAN-D4": 6.11, "B2GP-PLYP-D3(BJ)": 6.22}, {"member": "CuCp(SMe2)", "note": "The double hybrid lies 0.79 eV outside the other functionals' range for this value. Either side may be wrong, as where one determinant describes a species badly.", "ωB97M-V": 6.99, "PBE0-D3(BJ)": 6.86, "r²SCAN-D4": 6.78, "B2GP-PLYP-D3(BJ)": 7.78}], "agreement": {"all methods": {"on_each_member's_sign": {"agree": 4, "disagree": 0}, "on_each_pair's_order": {"agree": 4, "disagree": 2}}, "PBE0-D3(BJ) against ωB97M-V": {"on_each_member's_sign": {"agree": 4, "disagree": 0}, "on_each_pair's_order": {"agree": 6, "disagree": 0}, "mean_difference": -0.0775, "mean_absolute_difference_as_percent_of_the_mean_size": 1.2, "mean_absolute_difference_in_changes_between_members_as_percent_of_their_mean_size": 10.4}, "r²SCAN-D4 against ωB97M-V": {"on_each_member's_sign": {"agree": 4, "disagree": 0}, "on_each_pair's_order": {"agree": 5, "disagree": 0, "too_close_to_tell": 1}, "mean_difference": -0.0525, "mean_absolute_difference_as_percent_of_the_mean_size": 1.7, "mean_absolute_difference_in_changes_between_members_as_percent_of_their_mean_size": 30.7}, "B2GP-PLYP-D3(BJ) against ωB97M-V": {"on_each_member's_sign": {"agree": 4, "disagree": 0}, "on_each_pair's_order": {"agree": 4, "disagree": 2}, "mean_difference": 0.282, "mean_absolute_difference_as_percent_of_the_mean_size": 5.1, "mean_absolute_difference_in_changes_between_members_as_percent_of_their_mean_size": 89.3}}}, {"quantity": "the adiabatic ionisation energy, in eV", "methods_and_checks": ["Single points in PySCF, in a triple-zeta basis with diffuse functions (quadruple zeta for CCSD(T)), on ωB97X-D3(BJ) structures, with a shared spin–orbit shift and, unless the value is vertical, zero-point energy. A member may never have been made. Each ion has the lowest form that any start reached. Other isomers weren't searched for, and may lie lower. The check that follows covers only the members that are marked as within it. On 23 measured adiabatic ionisation energies of transition metals' compounds (small oxides, carbonyls, Cp compounds and three monofluorides), ωB97M-V is off by a mean of 0.22 eV (2.9%), which passes the limit of 5% that was set beforehand, as do its trends."], "members": [{"member": "CoCp(SMe2)", "ωB97M-V": 5.86, "PBE0-D3(BJ)": 5.78, "r²SCAN-D4": 5.99, "B2GP-PLYP-D3(BJ)": 6.27}, {"member": "RhCp(SMe2)", "note": "The methods disagree on the spin of RhCp(SMe2): the singlet is lower in B2GP-PLYP-D3(BJ), by up to 0.13 eV. The relaxed RhCp(SMe2) is taken as the triplet in every method.", "ωB97M-V": 5.78, "PBE0-D3(BJ)": 5.75, "r²SCAN-D4": 5.78, "B2GP-PLYP-D3(BJ)": 5.64}, {"member": "IrCp(SMe2)", "note": "The triplet of IrCp(SMe2) lies too close to its singlet to be sure of its spin.", "ωB97M-V": 5.77, "PBE0-D3(BJ)": 5.8, "r²SCAN-D4": 5.9, "B2GP-PLYP-D3(BJ)": 5.95}, {"member": "CuCp(SMe2)", "ωB97M-V": 6.85, "PBE0-D3(BJ)": 6.73, "r²SCAN-D4": 6.67, "B2GP-PLYP-D3(BJ)": 6.89}], "agreement": {"all methods": {"on_each_member's_sign": {"agree": 4, "disagree": 0}, "on_each_pair's_order": {"agree": 3, "disagree": 0, "too_close_to_tell": 3}}, "PBE0-D3(BJ) against ωB97M-V": {"on_each_member's_sign": {"agree": 4, "disagree": 0}, "on_each_pair's_order": {"agree": 3, "disagree": 0, "too_close_to_tell": 3}, "mean_absolute_difference_as_percent_of_the_mean_size": 1.1, "mean_absolute_difference_in_changes_between_members_as_percent_of_their_mean_size": 15.1}, "r²SCAN-D4 against ωB97M-V": {"on_each_member's_sign": {"agree": 4, "disagree": 0}, "on_each_pair's_order": {"agree": 5, "disagree": 0, "too_close_to_tell": 1}, "mean_difference": 0.02, "mean_absolute_difference_as_percent_of_the_mean_size": 1.8, "mean_absolute_difference_in_changes_between_members_as_percent_of_their_mean_size": 31.9}, "B2GP-PLYP-D3(BJ) against ωB97M-V": {"on_each_member's_sign": {"agree": 4, "disagree": 0}, "on_each_pair's_order": {"agree": 5, "disagree": 0, "too_close_to_tell": 1}, "mean_difference": 0.122, "mean_absolute_difference_as_percent_of_the_mean_size": 3.2, "mean_absolute_difference_in_changes_between_members_as_percent_of_their_mean_size": 53.9}}}, {"quantity": "the adiabatic electron affinity, in eV", "methods_and_checks": ["Single points in PySCF, in a triple-zeta basis with diffuse functions (quadruple zeta for CCSD(T)), on ωB97X-D3(BJ) structures, with a shared spin–orbit shift and, unless the value is vertical, zero-point energy. A member may never have been made. Each ion has the lowest form that any start reached. Other isomers weren't searched for, and may lie lower. The check that follows covers only the members that are marked as within it. On 36 measured adiabatic electron affinities of transition metals' compounds (mostly oxides and carbonyls, with only two halides), ωB97M-V is off by a mean of 0.20 eV (9.8%), which passes the limit of 12% that was set beforehand, as do its trends."], "members": [{"member": "CoCp(SMe2)", "note": "CoCp(SMe2)⁻ has 1 stretched or broken C–S bond (3.56 Å) and 1 new Co–C contact at a bonding distance (2.03 Å). So this value isn't comparable with an intact ion's. That form came from a start with a ligand already split, which anions with most other ligands didn't have. The methods disagree on the spin of CoCp(SMe2)⁻: the doublet is lower in r²SCAN-D4, by up to 0.39 eV. The relaxed CoCp(SMe2)⁻ is taken as the quartet in every method.", "ωB97M-V": 1.85, "PBE0-D3(BJ)": 1.74, "r²SCAN-D4": 1.68, "B2GP-PLYP-D3(BJ)": 1.41}, {"member": "RhCp(SMe2)", "note": "RhCp(SMe2)⁻ has 1 stretched or broken C–S bond (2.99 Å) and 1 new Rh–C contact at a bonding distance (2.07 Å). So this value isn't comparable with an intact ion's. That form came from a start with a ligand already split, which anions with most other ligands didn't have. The methods disagree on the spin of RhCp(SMe2): the singlet is lower in B2GP-PLYP-D3(BJ), by up to 0.13 eV. The relaxed RhCp(SMe2) is taken as the triplet in every method. In ωB97M-V the neutral is 0.27 eV lower at the anion's structure than at its own, so it has a lower form.", "ωB97M-V": 2.24, "PBE0-D3(BJ)": 2.16, "r²SCAN-D4": 2.36, "B2GP-PLYP-D3(BJ)": 2.37}, {"member": "IrCp(SMe2)", "note": "IrCp(SMe2)⁻ has 1 stretched or broken C–S bond (2.98 Å) and 1 new Ir–C contact at a bonding distance (2.09 Å). So this value isn't comparable with an intact ion's. That form came from a start with a ligand already split, which anions with most other ligands didn't have. In ωB97M-V the neutral is 1.39 eV lower at the anion's structure than at its own, so it has a lower form. The triplet of IrCp(SMe2) lies too close to its singlet to be sure of its spin.", "ωB97M-V": 2.76, "PBE0-D3(BJ)": 2.58, "r²SCAN-D4": 2.63, "B2GP-PLYP-D3(BJ)": 2.56}, {"member": "CuCp(SMe2)", "note": "CuCp(SMe2)⁻ has 1 stretched or broken C–S bond (3.39 Å) and 1 new Cu–C contact at a bonding distance (1.98 Å). So this value isn't comparable with an intact ion's. That form came from a start with a ligand already split, which anions with most other ligands didn't have. The double hybrid lies 0.73 eV outside the other functionals' range for this value. Either side may be wrong, as where one determinant describes a species badly.", "ωB97M-V": 0.78, "PBE0-D3(BJ)": 0.82, "r²SCAN-D4": 1.04}]}, {"quantity": "the peak of the total cross section for ionisation by electrons, in Å²", "methods_and_checks": ["The binary-encounter-Bethe (BEB) model, on PySCF's Hartree–Fock orbitals with its threshold moved to DFT's ionisation energy, or on G₀W₀'s levels from ωB97X-D3(BJ). Both have core potentials beyond Ne. On 1 measured peak cross section of a transition metal's compound, BEB on Hartree–Fock's levels is off by 0.30 Å² (2.0%), but that is too few to judge."], "members": [{"member": "CoCp(SMe2)", "BEB on Hartree–Fock's levels": 23.7, "BEB on G₀W₀'s levels": 27.9}, {"member": "RhCp(SMe2)", "note": "The methods disagree on the spin of RhCp(SMe2): the singlet is lower in B2GP-PLYP-D3(BJ), by up to 0.13 eV. The relaxed RhCp(SMe2) is taken as the triplet in every method.", "BEB on Hartree–Fock's levels": 26.7, "BEB on G₀W₀'s levels": 32.2}, {"member": "IrCp(SMe2)", "note": "The triplet of IrCp(SMe2) lies too close to its singlet to be sure of its spin.", "BEB on Hartree–Fock's levels": 27.9, "BEB on G₀W₀'s levels": 33.4}, {"member": "CuCp(SMe2)", "BEB on Hartree–Fock's levels": 22.4, "BEB on G₀W₀'s levels": 26.1}], "agreement": {"BEB on G₀W₀'s levels against BEB on Hartree–Fock's levels": {"on_each_member's_sign": {"agree": 4, "disagree": 0}, "on_each_pair's_order": {"agree": 6, "disagree": 0}, "mean_difference": 4.73, "mean_absolute_difference_as_percent_of_the_mean_size": 18.8, "mean_absolute_difference_in_changes_between_members_as_percent_of_their_mean_size": 34.4}}}, {"quantity": "the mean static electronic polarisability, in Å³", "methods_and_checks": ["ωB97M-V without its VV10 term, in PySCF, with all electrons in x2c-TZVPPall and diffuse functions. The polarisability is the electronic part alone, from the dipole in small static fields. The check that follows covers only the members that are marked as within it. On 16 measured polarisabilities (of hydrides, halides, three metallocenes and OsO4), ωB97M-V is off by a mean of 0.31 Å³ (3.6%), which passes the limit of 6% that was set beforehand, as do its trends."], "members": [{"member": "CoCp(SMe2)", "ωB97M-V": 19.4}, {"member": "RhCp(SMe2)", "note": "The methods disagree on the spin of RhCp(SMe2): the singlet is lower in B2GP-PLYP-D3(BJ), by up to 0.13 eV. The relaxed RhCp(SMe2) is taken as the triplet in every method.", "ωB97M-V": 21.0}, {"member": "IrCp(SMe2)", "note": "The triplet of IrCp(SMe2) lies too close to its singlet to be sure of its spin.", "ωB97M-V": 22.5}, {"member": "CuCp(SMe2)", "ωB97M-V": 18.7}]}]}